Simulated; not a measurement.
{"formula": "Mg2Pd5Au", "space_group": "Pbam", "property": "orbital make-up of the electronic states", "method": {"name": "r²SCAN, with Löwdin's projections of the states", "program": "our DFT code", "known_error": "In our tests on 61 crystals, our DFT code and VASP agreed within 0.05 eV on a centre and 1 point on a share nine times in ten, but another choice of orbitals often changes a share by 10 to 60% of itself, and typically moves a centre by 0.1 eV, or by 0.3 for an early metal's d and 0.7 for a metal's p."}, "notes": ["Our DFT code projects the states on free atoms' orbitals, made orthogonal by Löwdin's method, and our own script averages over energy, so counts and shares are approximate.", "A shell's centre is the mean energy of the middle 80% of its filled states, over all its element's atoms, and its marks are the means around their 10% and 90% points. Its count includes its share of the bonds, so a formally empty shell has one too.", "Energies are from the Fermi level, and states are counted down to −12 eV. A shell may have gaps between its marks, so its centre is a mean and needn't be a level. Weight in a distant band can pull a mark far out, and the centre too.", "Densities of states are of both spins, and are converged to about 5%, except beside narrow peaks and in dips. Those at the Fermi level are averaged over about 0.1 eV, so beside a steep edge they take in its tail.", "The rest of the states lies in shells that aren't named, such as most elements' outer s, or in no orbital, as between the atoms. Most metals' empty p shells aren't projected on, so their neighbours' counts and shares take in part of that weight.", "These states are calculated without spin–orbit coupling, which would split Au 5d."], "structure": {"cell": {"a": 5.586, "b": 11.175, "c": 3.978}, "sites": [["Mg", "4g", 0.24, 0.128, 0], ["Pd", "2b", 0, 0, 0.5], ["Pd", "4g", 0.247, 0.3746, 0], ["Pd", "4h", 0.0082, 0.75, 0.5], ["Au", "2d", 0, 0.5, 0.5]], "relaxed_in": "r²SCAN", "starting_structure": "a calculated one from the Alexandria database"}, "values": {"filled_shells": {"Pd 4d": {"electrons_per_atom": 9.5, "centre_eV": -2.44, "lower_mark_eV": -4.4, "upper_mark_eV": -0.8}, "Au 5d": {"electrons_per_atom": 9.8, "centre_eV": -4.45, "lower_mark_eV": -5.4, "upper_mark_eV": -1.9}}, "states_at_the_fermi_level_per_eV_per_atom": 0.73, "mean_states_per_eV_per_atom_in_ranges_from_the_fermi_level": {"−1.5 to 0 eV": 1.23, "−0.3 to 0 eV": 0.93, "0 to 0.3 eV": 0.53, "0 to 1.5 eV": 0.25}, "shares_at_the_fermi_level_percent": {"Pd 4d": 69, "Au 5d": 4, "the rest": 27}, "states_at_the_fermi_level_per_eV_per_atom_of_its_element": {"Pd 4d": 0.8, "Au 5d": 0.22}}, "ground_state": {"method": "r²SCAN", "program": "our DFT code", "energy_above_hull_meV_per_atom": 11, "magnetic_order": "none"}, "notes_on_the_results": {"notes": ["Within 1.5 eV of the Fermi level the density of states, per eV and atom and averaged over about 0.1 eV, is highest (2.33) at the lower end of that range. Within 1.5 eV of the Fermi level it is lowest (0.15) at +1.35 eV."]}, "run_times": {"this_property": ["Our DFT code, r²SCAN single point with density of states (16 atoms, 252 k-points, 1,224-point k-mesh for the density of states): 39 s on 16 vCPUs (AMD EPYC)."]}}